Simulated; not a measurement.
{"formula": "Zr4C2SbTe", "space_group": "P-6m2", "property": "optical response and colour of a metal", "method": {"name": "r²SCAN", "program": "dft", "known_error": "In our tests on 21 metals, its reflectance near 633 nm missed the measured one by 4 percentage points in the median, but by 19 to 28 in copper, TiN and AuAl₂, and in an earlier test by 38 in VN."}, "notes": ["The spectrum is that of independent particles, without local fields or spin–orbit coupling. The free electrons' damping isn't calculated, but taken as 0.1 eV. The transitions between bands are smeared by 0.1 eV, and their lifetimes, which would smooth peaks and dips, are left out.", "A reflectance is a flat surface's at normal incidence, and the colour is that of its mirror reflection in daylight. They and ε are means over polarisations. The film is free-standing and has that mean ε, and the sunlight is AM1.5G. The sphere is far smaller than the wavelength, and a value for a range is a mean over photon energy. The dip is the lowest clear local minimum from 390 to 750 nm, and its place is only rough.", "The lowest plasmon is taken as the first energy at which ε₁ rises through zero with an ε₂ under 2, or under 5 if that zero is sharp. The strongest peak of energy loss can lie far higher. Over 8 eV ε₁ often grazes zero, so the plasmon can be many eV wide, and another zero could have counted. Its energy hasn't been tested against measurement."], "values": {"unscreened_plasma_energy_of_free_electrons_eV": 3.7, "least_unscreened_plasma_energy_over_polarisations_eV": 2.76, "polarisation_of_plasmon_and_onset": "across c", "lowest_plasmon_eV": 18.35, "interband_onset_eV": null, "reflectance_percent": {"450 nm": 39, "550 nm": 43, "633 nm": 53, "650 nm": 54}, "permittivity_at_633_nm": {"ε1": -1.7, "ε2": 14}, "dip_in_reflectance": {"wavelength_nm": 420, "reflectance_percent": 37}, "interband_ε2": {"0.5 eV": 43, "0.75 eV": 45, "1 eV": 33, "1.25 eV": 26, "1.5 eV": 23, "2 eV": 13, "3 eV": 11, "5 eV": 11}, "plasmonic_quality_−ε1/ε2_at_633_nm": 0.12, "colour_CIELAB": {"L*": 73, "a*": 6, "b*": 7, "C*": 9}, "sunlight_absorbed_by_an_opaque_piece_percent": 47, "daylight_through_a_10_nm_film_percent": 36, "width_of_hyperbolic_range_eV": 0.0, "absorption_of_a_small_sphere_in_water_um2_per_um3": {"400 to 700 nm": 18, "700 to 1350 nm": 5.4}, "mean_interband_ε2_from_800_to_2500_nm": 34}, "structure": {"cell": {"a": 3.517, "c": 13.554}, "sites": [["Zr", "2g", 0, 0, 0.341], ["Zr", "2h", "1/3", "2/3", 0.164], ["C", "2i", "2/3", "1/3", 0.2525], ["Sb", "1a", 0, 0, 0], ["Te", "1d", "1/3", "2/3", 0.5]], "relaxed_in": "r²SCAN", "starting_structure": "a calculated one from the Open Quantum Materials Database"}, "ground_state": {"method": "r²SCAN", "program": "dft", "energy_above_hull_meV_per_atom": 12, "magnetic_order": "none"}, "notes_on_the_results": {"notes": ["The free electrons' plasma energy is 3.70 eV (4.1 across c and 2.8 along c). The plasmon is given for light polarised across c, where the crystal conducts best. That polarisation's ε₁ first rises through zero at 2.32 eV, but with an ε₂ of 9.3 that is too damped to count as a plasmon. The lowest zero that is sharp, or has little loss, is the plasmon at 18.35 eV.", "For light polarised across c, the ε₂ of the transitions between bands is already over 1 at 0.3 eV, the lowest energy that is looked at, so no onset is given. A clear window, in which it stays under 1 just above the plasmon, is looked for only where the plasmon lies under 5 eV.", "At 633 nm, by axis, ε is −5.1 + 13i across c and 5.2 + 16i along c. Depending on the polarisation, it reflects 56% across c and 46% along c, a contrast of 10 points.", "The absorption of a small sphere of it in water has no strong, clear peak between 0.5 and 5 eV, but rises to 45 μm² per μm³ by 5 eV. The sphere's plasmon needs ε₁ near −3.5 and a small ε₂.", "From 0.63 eV to 2.31 eV, ε₁ is negative for one polarisation and positive for another, and that is the widest of several such stretches. But to count as hyperbolic it has to be larger in size than ε₂ in both, and no such range is 0.05 eV wide. Within that stretch it comes nearest at 2.02 eV, where ε is −4.0 + 12i across c and 5.3 + 16i along c."]}, "run_times": {"this_property": ["r²SCAN single point with independent-particle optics (8 atoms, 576 k-points, 108 bands, k·p interpolation between the k-points): 1.9 min on 4 vCPUs (AMD EPYC)."]}}